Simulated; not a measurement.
{"formula": "HfSn2F8", "space_group": "C2/m", "property": "dielectric response", "method": {"name": "r²SCAN perturbation theory for the field, and r²SCAN+rVV10 finite displacements for the vibrations, at 0 K", "program": "dft", "known_error": "In our tests against measurements, in r²SCAN, electronic permittivities under 5, in transition metals' compounds, were typically 10% off (4 crystals), and static ones under 20 were 4% off (85, mostly measured at room temperature)."}, "notes": ["The indices and the reflectance, at normal incidence, hold well below the gap and above the vibrations, and the polarisability is by Clausius and Mossotti's relation. A single permittivity is a mean over directions, and the single index and the reflectance follow from the mean electronic permittivity. The principal indices are listed lowest first, and the birefringence is their spread.", "Tensors have x along a and y in the plane of a and b, and a Born tensor is that of the atom at its site's listed position, with a row for each direction of the field. An element's sites are numbered in the structure's order.", "The listed frequencies are harmonic, at Γ and transverse, with each degenerate set given once. Stability away from Γ wasn't calculated.", "The values leave out spin–orbit coupling.", "The remaining notes are on the crystal's structure and ground state.", "The gap of a halide in r²SCAN+rVV10 is typically 25 to 35% too narrow, by our tests."], "caution": "Some of these results are doubtful; see the notes after them.", "structure": {"cell": {"a": 9.391, "b": 7.44, "c": 5.437, "beta": 105.53}, "sites": [["Hf", "2a", 0, 0, 0], ["Sn", "4i", 0.3624, 0, 0.6987], ["F", "4i", 0.1253, 0, 0.7538], ["F", "4i", 0.3922, 0, 0.0929], ["F", "8j", 0.126, 0.1922, 0.2092]], "relaxed_in": "r²SCAN+rVV10", "starting_structure": "a calculated one from the Alexandria database"}, "values": {"static_permittivity": 12.8, "electronic_permittivity": 2.77, "ionic_permittivity": 10.0, "refractive_index": 1.66, "principal_refractive_indices": [1.635, 1.665, 1.693], "birefringence": 0.058, "reflectance_below_the_gap": 0.062, "electronic_polarisability_Å3_per_formula_unit": 16.2, "static_permittivity_tensor": [[12.9, 0, 1.91], [0, 18.9, 0], [1.91, 0, 6.5]], "electronic_permittivity_tensor": [[2.84, 0, -0.07], [0, 2.77, 0], [-0.07, 0, 2.7]], "born_charges_e": [{"site": "Hf", "mean": 5.13, "tensor": [[5.25, 0, -0.56], [0, 5.52, 0], [0.2, 0, 4.62]]}, {"site": "Sn", "mean": 3.02, "tensor": [[2.89, 0, 0.26], [0, 3.16, 0], [0.17, 0, 3.0]]}, {"site": "F1", "mean": -1.47, "tensor": [[-2.75, 0, 0.99], [0, -0.58, 0], [0.75, 0, -1.07]]}, {"site": "F2", "mean": -1.26, "tensor": [[-1.2, 0, -0.36], [0, -0.48, 0], [-0.29, 0, -2.1]]}, {"site": "F3", "mean": -1.43, "tensor": [[-0.78, -0.21, -0.31], [-0.35, -2.43, -0.8], [-0.36, -0.62, -1.07]]}], "infrared_active_frequencies_cm-1": [86, 87, 107, 110, 131, 144, 163, 184, 207, 225, 282, 366, 418, 433, 466], "permittivity_that_each_adds": [0.2, 0.73, 1.86, 0.25, 2.77, 1.85, 0.01, 0.6, 0.2, 0.03, 0.09, 0.15, 0.51, 0.38, 0.35], "other_optical_frequencies_cm-1": [23, 83, 90, 119, 135, 165, 167, 231, 238, 245, 302, 403, 440, 465, 600], "highest_polar_longitudinal_frequency_cm-1": 572}, "ground_state": {"method": "r²SCAN+rVV10", "program": "dft", "energy_above_hull_meV_per_atom": 45, "magnetic_order": "none"}, "notes_on_the_results": {"notes": ["Light that passes straight through the layers has indices of 1.665 and 1.685, which differ by 0.020.", "For a field straight across the layers the static permittivity is 6.50. Of the 10.0 that the ions add to the mean permittivity, 2.77 comes from the vibration at 131 cm⁻¹ (kinetic energy 75% F and 23% Sn), 1.86 from that at 107 cm⁻¹ (88% F) and 1.85 from that at 144 cm⁻¹ (84% F and 14% Sn). The lowest vibration that adds 0.1 or more is at 86 cm⁻¹ (72% F, 16% Sn and 12% Hf), and adds 0.20. The polar vibrations' mean frequency, weighted by what each adds and taken over inverse squares, is 130 cm⁻¹.", "The lowest optical vibration's kinetic energy is 100% F, and the highest one's 100% F.", "The lowest vibration at Γ, at 23 cm⁻¹, is too near zero to tell whether the crystal would distort.", "The structure's symmetry forbids piezoelectricity."]}, "run_times": {"this_property": ["r²SCAN+rVV10 finite-difference Γ-point phonons with their ground state (11 atoms, 48 k-points): 37 s on 16 vCPUs (AMD EPYC).", "r²SCAN DFPT permittivity and Born charges with their ground state (11 atoms, 48 k-points, further k-points of its own for the field's response): 12 s on 16 vCPUs (AMD EPYC).", "Together these used 13 vCPU-minutes."]}}